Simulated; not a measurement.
{"formula": "MgCrO4", "space_group": "Cmcm", "property": "point defect", "of": {"defect": "O vacancy", "site": ["O", "8f", 0, 0.2467, 0.0438]}, "method": {"name": "HSE06 supercell at one k-point, with the atoms held where r²SCAN left them after a search in PBEsol, and corrected for its size, with a higher spin's energy counted from its closed shell's by a second code", "program": "VASP 6.6.1, with our DFT code for the band gap and the permittivities, our DFT code for the energy of a higher spin against its closed shell, and pydefect 0.10.1 for the correction", "known_error": "Seven anion vacancies' levels were 0.5 eV from measured ones on average. None of those checks against measurement had a state whose energy was counted from its closed shell's by a second code, as one is here."}, "notes": ["In such a compound of Cr, HSE06's gap may be too wide as well as too narrow, and the levels' depths err with it.", "The remaining notes are on the crystal's structure and ground state.", "In a chromate or an alkali metal's vanadate, the gap in r²SCAN can be too wide, as four were by 15 to 23% in our tests."], "caution": "Some of these results are doubtful; see the notes after them.", "structure": {"cell": {"a": 5.485, "b": 8.314, "c": 6.345}, "sites": [["Mg", "4a", 0, 0, 0], ["Cr", "4c", 0, 0.3587, 0.25], ["O", "8f", 0, 0.2467, 0.0438], ["O", "8g", 0.2479, 0.973, 0.25]], "relaxed_in": "r²SCAN", "starting_structure": "a calculated one from the Materials Project"}, "values": {"host_band_gap_eV": 3.78, "stable_charges": [2, 1, 0], "further_charges_may_be_stable": true, "transition_levels": [{"charges": "+2/+1", "above_valence_band_eV": 1.33, "below_conduction_band_eV": 2.45}, {"charges": "+1/0", "above_valence_band_eV": 2.19, "below_conduction_band_eV": 1.6}]}, "ground_state": {"method": "r²SCAN", "program": "our DFT code", "energy_above_hull_meV_per_atom": 0, "magnetic_order": "none"}, "notes_on_the_results": {"notes": ["Charges from +2 to 0 were calculated, in a supercell of 96 atoms whose images lie 11.0 Å apart. There, at one mean-value k-point, away from Γ, VASP relaxed seven defect structures with PBEsol, and then, with r²SCAN, the best at each charge that the defect held. A relaxation stops, often at its first step in the second functional, once it is predicted to gain under 4 meV more in the first or 8 meV in the second, and that gain is counted. One that runs out of steps may have up to 50 meV left. The size correction (after Kumagai and Oba) uses a static permittivity of 5.9 to 9.6 by axis. Of two sites it is on the one that is lowest at a charge of +2, by 2.14 eV in PBEsol. Its other charges were started only there, and on another site its levels may differ.", "VASP then ran HSE06 on three of the defect's structures and on the perfect cell, with the atoms held. Those are the states that were stable in r²SCAN or might become so, and the hybrid hasn't tested any other charge. The valence-band top is the perfect cell's highest level, moved by r²SCAN's step from its k-point to the true top, and the gap of 3.8 eV is HSE06's by our DFT code.", "As the Fermi level rises through the gap, the defect's charge goes from +2 to +1, then 0. (+2/+1) lies 1.33 eV above the valence-band top and 2.45 eV below the conduction-band bottom. (+1/0) lies 2.19 eV above the valence-band top and 1.60 eV below the conduction-band bottom. No negative state was found to be stable in the gap.", "At a charge of +2, one O atom nearby moves 2.3 Å, into the empty site (so that the vacancy is then on that atom's site), and then has 1 Cr at 1.58 Å. At a charge of +1, with one unpaired electron and 81% of the atoms' spin on one Cr, one O atom nearby moves 2.3 Å, into the empty site (so that the vacancy is then on that atom's site), and then has 1 Cr at 1.59 Å. At a charge of 0, with two unpaired electrons and 88% of the atoms' spin on one Cr, its nearest Cr (at first 1.61 Å away) moves about 0.3 Å outwards.", "Where a closed shell's last filled and first empty orbitals lay close in energy and were at least partly localised, our DFT code relaxed it in r²SCAN both without spin and as a triplet. For the charge of 0, where they lay 0.63 eV apart, the triplet was then relaxed in VASP too, and there it lies 0.30 eV lower than the closed shell, and so takes its place. Our DFT code then ran HSE06 on both spins, each held at its own structure in r²SCAN. The higher spin's energy is VASP's for the closed shell plus our DFT code's difference, and its atoms' spins are our DFT code's, by Hirshfeld's partition. In HSE06 the triplet at 0 is 0.57 eV lower than the closed shell, and takes its place. No state with opposed spins and no net moment was sought.", "At a charge of +2, HSE06 leaves a force of 1.1 eV/Å, net of any in the perfect cell, on an atom, so that state might gain up to some tenths of an eV by relaxing.", "No run was made at a negative charge, since the search stops where PBEsol shows no level of the defect's own for more electrons, so such a state isn't ruled out.", "Each charge's spin was chosen in PBEsol, unless a triplet was run as above, and at a k-point that splits degenerate levels, so a higher one may be the true one. At a charge of +2 and +1 the vacancy has moved from the site that is named to a neighbouring one, which may be of another kind. Only the nearest neighbours are listed, so longer bonds may be left out."]}, "run_times": {"this_property": ["Our DFT code, r²SCAN single point (12 atoms, 60 k-points): 5 s on 4 vCPUs (AMD EPYC).", "Our DFT code, HSE06 single point with band energies (12 atoms, 84 k-points, bands at 1 k-point): 33 s on 16 vCPUs (AMD EPYC).", "Our DFT code, r²SCAN single point with band energies (12 atoms, 180 k-points, bands at 4 k-points): 7 s on 4 vCPUs (AMD EPYC).", "Our DFT code, r²SCAN DFPT Γ-point phonons, permittivity and Born charges with their ground state (12 atoms, 128 k-points, further k-points of its own for the field's response): 27 s on 16 vCPUs (AMD EPYC).", "pydefect, finite-size charge corrections, 9 runs: 2 to 3 s each on 4 vCPUs, summing to 22 s.", "Our DFT code, r²SCAN relaxation of a supercell's atoms, to compare its spins, 2 runs (95 atoms, 1 k-point): 59 s (2 steps) and 11 min (spin-polarised, 4 steps) on 4 vCPUs (Intel Xeon).", "Our DFT code, HSE06 single point of a supercell, to compare its spins, 2 runs (95 atoms, 1 k-point): 3.5 min and 9.5 min (spin-polarised) on 4 vCPUs (Intel Xeon).", "Its runs, timed or not, include those on the perfect crystal, and the semilocal search for the defect's structures."]}}